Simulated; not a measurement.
{"what": "The least recoil energy that knocks F off a surface, as in sputtering and in the ion step of plasma atomic layer etching", "surface": "bare W(110), then modified (added F: 24 in the cell, or 28.3 per nm²)", "kick": "It's given to the F atom, along the outward normal.", "series": "Other records change the material, its ending, the modifier, its coverage, the kicked atoms or the angle.", "method": "Born–Oppenheimer molecular dynamics in plane-wave PAW DFT, with r²SCAN in VASP, a cutoff of 400 eV and no dipole correction. It has a shifted 2×2 mesh, Gaussian smearing of 0.2 eV, whose free energy it follows, and the PAW files F and W.", "search": "The kicked atoms are given one common velocity, and the rest start still, at 0 K. Velocity Verlet moves them on VASP's forces, with no thermostat and a time step that keeps each move under about 0.1 Å. As bonds stretch, the electrons are solved again from spin-polarised starts, and a lower state is taken. A trial near the threshold then goes back to about where that state became the lower. The energy that it still gains is added to the outward motion of the kicked atoms and their ligands. A trial ends once the leading atom has turned back, or has come clear, with whatever it carries, by 2.5 Å more than the covalent radii's sum and at least 4 Å, or by 0.8 Å less once it's over the whole slab and pulled by under 0.2 eV/Å. One that does neither in 1.6 ps or 700 steps, or that nears the slab's next image, counts as not leaving. One that is clear counts as leaving if it has energy to spare. That is its kinetic energy along the normal, less the binding that remains and the numerical drift of the total energy, of which a hot molecule, or one with atoms that weren't kicked, is charged only its rise's share. The binding comes from the slab and the fragment calculated apart, each neutral and as it stands. Kicks are tried until one that takes it off and one that doesn't lie within 6%. That assumes that a stronger kick never does less, which can fail where the atom runs into others or can take them with it. Where that seemed likely, a weaker kick was tried too.", "limits": "This is one site and one direction, and counts only the first flight. What leaves is taken to be neutral, and the electrons stay in their lowest state that was found. Their total spin is free to change, which a real flight may be too quick for, and would then cost more. There are no vibrations, which would spread the threshold, and no spin–orbit coupling, which would lower it for a heavy open-shell atom. It isn't the ion energy at which sputtering begins, since an ion passes on only part of its energy, and that has to be turned outwards.", "check_against_measurements": "Three thresholds in r²SCAN were checked against electron-beam damage. A threshold's largest part is the energy to free an atom, which was checked by 24 elements' cohesive energies, without zero-point or spin–orbit terms. In r²SCAN those are a mean of 0.36 eV (6%) off, and the differences between elements 0.51 eV (25%), of which 94% have the right sign. The three thresholds meet the marks that were set beforehand, but those differences miss theirs, of 20%, so a comparison between elemental solids is rough. Its bonds to other elements weren't checked.", "slab": "W₆₀F₂₄, over 85 Å². The slab was cut from the bulk crystal, with 5 atomic layers. The lowest 2 are held at the bulk's places. The modified layer is the lowest, in r²SCAN+rVV10 in our DFT code, of those that learned potentials proposed after 18,652 trial structures. A plasma leaves a layer that is less ordered, and often thicker. Its lattice is r²SCAN+rVV10's, from our DFT code. Its free atoms were relaxed in r²SCAN in VASP, to a largest force of 0.03 eV/Å.", "threshold_in_r²SCAN": {"eV": 6.6, "between_eV": [6.442, 6.796], "found": "where the spare energy vanishes, by interpolation", "the_F_leaves_just_above_it_as": "F", "ratio_to_the_frozen_removal_energy": 1.03}, "the_kicked_atoms": {"about": "In r²SCAN, before the kick. Bonds are judged by distance, up to 1.25 times the covalent radii's sum, but none is counted between a compound's cations, and only one for an H on a non-metal. Bader's charges scatter by about 0.1 e between like atoms.", "kicked_mass_Da": 19.0, "depth_of_the_F_under_the_highest_atom_Å": 0.0, "bonds_to_the_rest_Å": {"F–W": [1.84]}, "Bader_charges_e": {"the_kicked_F": -0.51, "mean_of_the_atoms_that_hold_it": {"W": 3.03}}}, "frozen_removal_energy": {"about": "The energy to take the kicked atoms far away with every atom frozen, theirs and the slab's, as single points on the r²SCAN structure. The slab and the free atoms are each neutral, and each the lowest that a few starting spins led to. The other methods start from r²SCAN's electronic states, and only rVV10 has long-range dispersion. Nothing relaxes, so it's more than a desorption energy.", "eV": {"r²SCAN": 6.42, "r²SCAN+rVV10": 6.48, "PBEsol": 6.89, "RPBE": 6.19}, "the_methods": "agree that it costs energy", "spread_eV": 0.7, "spread_%_of_r²SCAN's": 10.9, "moments_in_r²SCAN_μB": {"free F": 1, "the slab that is left": 1.39}, "note": "The slab that is left has 1.2 μB in PBEsol and 1.4 μB in RPBE."}, "trials_in_r²SCAN": [{"kick_eV": 5.476, "outcome": "the F turned back", "after_fs": 88, "steps_calculated": 34, "highest_rise_Å": 1.81, "gained_by_changes_of_spin_state_eV": 0.04, "drift_of_the_total_energy_%_of_the_kick": 0.9}, {"kick_eV": 6.442, "outcome": "F comes clear, but would fall back", "after_fs": 68, "steps_calculated": 31, "highest_rise_Å": 2.69, "kinetic_energy_along_the_normal_eV": 0.56, "binding_that_remains_eV": 0.7, "spare_eV": -0.16, "gained_by_changes_of_spin_state_eV": 0.04, "drift_of_the_total_energy_%_of_the_kick": 0.3}, {"kick_eV": 6.796, "outcome": "F leaves", "after_fs": 60, "steps_calculated": 35, "highest_rise_Å": 2.73, "kinetic_energy_along_the_normal_eV": 0.91, "binding_that_remains_eV": 0.73, "spare_eV": 0.21, "drift_of_the_total_energy_%_of_the_kick": -0.4}, {"kick_eV": 9.292, "outcome": "F leaves", "after_fs": 39, "steps_calculated": 31, "highest_rise_Å": 2.76, "kinetic_energy_along_the_normal_eV": 3.43, "binding_that_remains_eV": 0.67, "spare_eV": 2.75, "gained_by_changes_of_spin_state_eV": 0.04, "drift_of_the_total_energy_%_of_the_kick": 0.0}], "the_slowest_flight_that_left": {"about": "In r²SCAN, after the kick of 6.796 eV. The rise, the kinetic energy and the pull are along the normal, for the centre of mass of the kicked atoms with any ligands that hung on them, less any that have broken away. Their moment is that within the PAW spheres, which hold only part of it.", "columns": ["fs", "rise_Å", "kinetic_energy_eV", "the_cell's_potential_energy_eV", "pull_back_eV_per_Å", "moment_μB"], "rows": [[6.84, 0.53, 4.88, 1.93, 4.6, 0.0], [15.42, 1.06, 2.82, 3.91, 3.2, 0.1], [26.8, 1.59, 1.62, 5.02, 1.38, 0.35], [38.49, 2.03, 1.21, 5.38, 0.72, 0.46], [54.56, 2.56, 0.96, 5.44, 0.34, 0.53]], "hardest_pull_eV_per_Å": 4.76, "at_a_rise_of_Å": 0.45, "as_F_comes_clear": {"angle_from_the_normal_deg": 8, "kinetic_energy_of_its_sideways_motion_eV": 0.02, "kinetic_energy_of_the_slab_eV": 0.48, "largest_move_of_an_atom_of_the_slab_Å": 0.32}}, "least_energy_of_a_particle_that_could_give_the_kick": {"about": "By the kinematics of one elastic head-on collision, from the r²SCAN threshold. They hold only for one direct hit from behind the atom, as by an electron that has crossed a thin foil, and aren't thresholds for a plasma's ions.", "an_ion_eV": {"He": 11.5, "Ne": 6.6, "Ar": 7.55, "Kr": 10.9, "Xe": 14.9}, "an_electron_keV": 54.2}, "tests_of_the_method": {"The frozen removal energy in r²SCAN on a shifted 4×4 mesh": {"eV": 6.44, "difference_eV": 0.02, "difference_%": 0.3}}, "structure": {"about": "In Å, with atoms counted from 0.", "cell": [[10.485, 0.0, 0.0], [-3.813, 8.088, 0.0], [0.0, 0.0, 28.8]], "symbols": ["W", "W", "W", "W", "W", "W", "W", "W", "W", "W", "W", "W", "W", "W", "W", "W", "W", "W", "W", "W", "W", "W", "W", "W", "W", "W", "W", "W", "W", "W", "W", "W", "W", "W", "W", "W", "W", "W", "W", "W", "W", "W", "F", "F", "F", "F", "F", "F", "F", "F", "F", "F", "W", "W", "W", "W", "W", "W", "W", "W", "W", "W", "W", "W", "W", "W", "W", "W", "W", "W", "F", "F", "F", "F", "F", "F", "F", "F", "F", "F", "F", "F", "F", "F"], "positions": [[-0.477, 4.718, 2.0], [0.0, 7.414, 2.0], [1.43, 0.674, 2.0], [1.906, 3.37, 2.0], [2.383, 6.066, 2.0], [4.289, 2.022, 2.0], [4.766, 4.718, 2.0], [5.242, 7.414, 2.0], [6.672, 0.674, 2.0], [7.149, 3.37, 2.0], [-2.86, 6.066, 2.0], [-0.953, 2.022, 2.0], [0.953, 5.392, 4.235], [5.242, 0.0, 4.235], [2.86, 1.348, 4.235], [3.336, 4.044, 4.235], [3.813, 6.74, 4.235], [5.719, 2.696, 4.235], [6.196, 5.392, 4.235], [0.0, 0.0, 4.235], [8.102, 1.348, 4.235], [-1.906, 4.044, 4.235], [-1.43, 6.74, 4.235], [0.477, 2.696, 4.235], [2.393, 6.062, 6.468], [6.668, 0.666, 6.467], [4.284, 2.023, 6.444], [4.763, 4.718, 6.451], [5.238, 7.418, 6.479], [7.15, 3.364, 6.477], [3.804, 6.715, 8.728], [8.117, 1.345, 8.692], [5.723, 2.7, 8.68], [6.181, 5.39, 8.686], [-0.004, 0.002, 8.688], [-1.902, 4.021, 8.713], [5.788, 9.983, 10.805], [4.195, 1.91, 14.979], [7.009, 3.316, 10.961], [-2.88, 6.065, 10.77], [1.493, 0.684, 10.838], [-0.469, 4.714, 10.878], [8.488, 10.037, 12.506], [1.264, -0.716, 12.314], [-2.149, 4.684, 12.275], [3.249, 0.382, 14.594], [4.865, 8.475, 11.742], [2.648, 2.919, 14.973], [0.651, 4.057, 12.522], [4.363, 2.196, 13.076], [5.155, 3.459, 15.225], [0.489, 6.253, 11.835], [7.635, 6.062, 6.468], [11.91, 0.666, 6.467], [9.526, 2.023, 6.444], [10.006, 4.718, 6.451], [10.481, 7.418, 6.479], [12.392, 3.364, 6.477], [9.046, 6.715, 8.728], [13.359, 1.345, 8.692], [10.966, 2.7, 8.68], [11.423, 5.39, 8.686], [5.239, 0.002, 8.688], [3.34, 4.021, 8.713], [11.031, 9.983, 10.805], [9.437, 1.909, 14.979], [12.251, 3.316, 10.961], [2.362, 6.065, 10.77], [6.735, 0.684, 10.838], [4.774, 4.714, 10.878], [13.73, 10.037, 12.506], [6.507, -0.716, 12.314], [8.491, 0.381, 14.593], [10.107, 8.475, 11.742], [11.008, 0.94, 14.94], [7.89, 2.919, 14.972], [5.894, 4.057, 12.522], [9.606, 2.196, 13.076], [10.397, 3.459, 15.224], [5.732, 6.253, 11.835], [9.278, 1.627, 16.785], [4.035, 1.626, 16.786], [3.094, 4.684, 12.275], [5.766, 0.94, 14.94]], "held_atoms": [0, 1, 2, 3, 4, 5, 6, 7, 8, 9, 10, 11, 12, 13, 14, 15, 16, 17, 18, 19, 20, 21, 22, 23], "kicked_atoms": [80], "direction_of_the_kick": [0, 0, 1], "moves_of_over_0.2_Å_by_the_end_of_the_trial_at_6.796_eV": {"F 72": [0.05, -0.08, 0.3], "F 74": [-0.05, -0.12, 0.23], "F 75": [0.0, 0.02, 0.23], "F 78": [-0.07, 0.03, 0.25], "F 80": [0.1, 0.19, 2.73]}}, "run_times": ["r²SCAN relaxation in VASP (84 atoms): 3,976 s on 32 vCPUs (Intel Xeon).", "single point in VASP (r²SCAN), 7 runs (83 to 84 atoms): 424 to 7,999 s each on 32 vCPUs (AMD EPYC, Intel Xeon).", "single points of a free atom or molecule in VASP, in several spin states (r²SCAN) (1 atoms): 45 s on 16 vCPUs (AMD EPYC).", "a leg of a r²SCAN trajectory in VASP, 11 runs (84 atoms): 4,556 to 19,930 s each on 32 vCPUs (AMD EPYC, Intel Xeon).", "single points in VASP (r²SCAN, r²SCAN+rVV10, PBEsol, RPBE), 2 runs (83 to 84 atoms): 659 to 2,967 s each on 32 vCPUs (AMD EPYC).", "single points of a free atom or molecule in VASP, in several spin states (r²SCAN, r²SCAN+rVV10, PBEsol, RPBE) (1 atoms): 59 s on 16 vCPUs (AMD EPYC).", "r²SCAN single point in VASP, with Bader's charges by critic2 (84 atoms): 528 s on 32 vCPUs (AMD EPYC)."]}